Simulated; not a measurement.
{"formula": "V6NiPd", "space_group": "Pm-3", "property": "a calculation that gave no result", "of": {"calculation": "the spins' linear response", "settings": {"transition": "Néel", "functional": "r2SCAN"}}, "method": {"name": "the spins' linear response, for the crystal as relaxed in r²SCAN", "program": "dft"}, "notes": ["The remaining notes are on the crystal's structure and ground state.", "r²SCAN can give a metal moments that are too large, or that the real one lacks, and can choose the wrong order."], "structure": {"cell": {"a": 4.723}, "sites": [["V", "6f", 0.2448, 0, 0.5], ["Ni", "1a", 0, 0, 0], ["Pd", "1b", 0.5, 0.5, 0.5]], "relaxed_in": "r²SCAN", "starting_structure": "a calculated one from the Open Quantum Materials Database"}, "ground_state": {"method": "r²SCAN", "program": "dft", "energy_above_hull_meV_per_atom": 15, "magnetic_order": "antiferromagnetic"}, "notes_on_the_results": {"notes": ["The calculation in r²SCAN gave no ordering temperature. The response couldn't be completed, as happens where a moment dies on the finer mesh or the state is unstable, so there are no values."]}, "run_times": {"this_calculation": ["r²SCAN single point (8 atoms, 128 k-points, spin-polarised, light settings): 16 s on 4 vCPUs (AMD EPYC).", "r²SCAN single point with exchange couplings, stopped by an error (8 atoms, 864 k-points, spin-polarised): 16 min on 16 vCPUs (AMD EPYC).", "Together these used 4.4 vCPU-hours."]}}